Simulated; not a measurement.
{"formula": "V3S", "space_group": "P4_2/nbc", "property": "surface energy and work function", "of": {"face": "(1 0 0)", "terminations": ["V, with V2S at 0.53 Å beneath it as cut", "2 V, with V2S2 at 0.83 Å beneath it as cut"]}, "method": {"name": "r²SCAN on a slab", "program": "dft", "known_error": "In our r²SCAN tests, work functions were 0.2 eV too low on average and up to 0.7 (37 faces of 16 crystals), and five elements' mean surface energies within 21% of measurement; compounds' are untested."}, "notes": ["The surface stress is rough: in our test on one face of a metal, it went from 0.8 to 1.9 N/m with the mesh and the thickness.", "The cut breaks 49.0 V–V (2.61 to 3.03 Å) and 18.6 V–S (2.35 to 2.37 Å) bonds per nm², for the two new faces together.", "The slab's two sides differ, so its energy and stress are their means, and any pair of numbers is in the order of the terminations.", "The slab is bare and stoichiometric. A learned potential (PET-OMat) chose its cut and starting positions, from which r²SCAN relaxed it, with its middle held. A reconstruction may have been missed, and no other thickness was tried."], "values": {"mean_surface_energy_J_per_m2": 2.34, "work_function_eV": [3.51, 3.52], "mean_tensile_surface_stress_averaged_over_directions_N_per_m": 1.3, "outer_atoms_move_out_from_slab_middle_A": [{"V": -0.24}, {"V": -0.15}]}, "structure": {"origin_choice": 2, "cell": {"a": 9.277, "c": 4.624}, "sites": [["V", "8h", 0.6026, 0.25, 0], ["V", "8j", 0.0471, 0.0471, 0.25], ["V", "8j", 0.6603, 0.6603, 0.25], ["S", "8i", 0.541, 0.25, 0.5]], "relaxed_in": "r²SCAN", "starting_structure": "a calculated one from the Materials Project", "slab": {"atoms": 64, "thickness_A": 18.6, "surface_cell": {"a": 4.62, "b": 9.28, "gamma": 90.0}}}, "ground_state": {"method": "r²SCAN", "program": "dft", "energy_above_hull_meV_per_atom": 32, "magnetic_order": "none"}, "run_times": {"this_property": ["The learned potential PET-OMat, first guess at the structure, which DFT may not use (32 atoms): 10 s on 4 vCPUs (AMD EPYC).", "The learned potential PET-OMat, screening and relaxations of candidate slabs, 4 runs: from 48 s (at most 112 atoms, 1 face) to 4.3 min (at most 177 atoms, 5 faces) on 16 vCPUs (AMD EPYC), summing to 8.8 min.", "r²SCAN relaxation in a fixed cell, 3 runs (cell with vacuum): from 71 s (64 atoms, 24 k-points, 5 steps) to 3.9 min (96 atoms, 16 k-points, 7 steps) on 16 vCPUs (AMD EPYC), summing to 7.8 min.", "r²SCAN single point, 6 runs: from 36 s (32 atoms, 540 k-points) to 3.3 min (96 atoms, 36 k-points, cell with vacuum) on 16 vCPUs (AMD EPYC), summing to 9.2 min.", "Together these used 6.9 vCPU-hours.", "These runs were for 3 cuts of its faces together."]}}